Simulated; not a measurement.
{"formula": "ScZr3Ru4", "space_group": "Pmmm", "property": "orbital make-up of the electronic states", "method": {"name": "r²SCAN, with Löwdin's projections of the states", "program": "our DFT code", "known_error": "In our tests on 61 crystals, our DFT code and VASP agreed within 0.05 eV on a centre and 1 point on a share nine times in ten, but another choice of orbitals often changes a share by 10 to 60% of itself, and typically moves a centre by 0.1 eV, or by 0.3 for an early metal's d and 0.7 for a metal's p."}, "notes": ["Our DFT code projects the states on free atoms' orbitals, made orthogonal by Löwdin's method, and our own script averages over energy, so counts and shares are approximate.", "A shell's centre is the mean energy of the middle 80% of its filled states, over all its element's atoms, and its marks are the means around their 10% and 90% points. Its count includes its share of the bonds, so a formally empty shell has one too.", "Energies are from the Fermi level, and states are counted down to −12 eV, or −17 for Sc 3d and Zr 4d. A shell may have gaps between its marks, so its centre is a mean and needn't be a level. Weight in a distant band can pull a mark far out, and the centre too.", "Densities of states are of both spins, and are converged to about 5%, except beside narrow peaks and in dips. Those at the Fermi level are averaged over about 0.1 eV, so beside a steep edge they take in its tail.", "The rest of the states lies in shells that aren't named, such as most elements' outer s, or in no orbital, as between the atoms. Most metals' empty p shells aren't projected on, so their neighbours' counts and shares take in part of that weight.", "The d shell of Sc is wide enough to take in part of the neighbours' states, so its weight in the filled states and at the Fermi level can be too high."], "structure": {"cell": {"a": 3.247, "b": 4.591, "c": 9.167}, "sites": [["Sc", "1a", 0, 0, 0], ["Zr", "1c", 0, 0, 0.5], ["Zr", "2r", 0, 0.5, 0.2448], ["Ru", "1f", 0.5, 0.5, 0], ["Ru", "1h", 0.5, 0.5, 0.5], ["Ru", "2s", 0.5, 0, 0.2529]], "relaxed_in": "r²SCAN", "starting_structure": "a calculated one from the Alexandria database"}, "values": {"filled_shells": {"Sc 3d": {"electrons_per_atom": 1.8, "centre_eV": -2.12, "lower_mark_eV": -3.7, "upper_mark_eV": -0.7}, "Zr 4d": {"electrons_per_atom": 2.9, "centre_eV": -2.66, "lower_mark_eV": -4.1, "upper_mark_eV": -0.9}, "Ru 4d": {"electrons_per_atom": 7.4, "centre_eV": -2.36, "lower_mark_eV": -3.8, "upper_mark_eV": -1.1}}, "states_at_the_fermi_level_per_eV_per_atom": 0.25, "mean_states_per_eV_per_atom_in_ranges_from_the_fermi_level": {"−1.5 to 0 eV": 0.85, "−0.3 to 0 eV": 0.28, "0 to 0.3 eV": 0.24, "0 to 1.5 eV": 0.56}, "shares_at_the_fermi_level_percent": {"Ru 4d": 35, "Zr 4d": 28, "Sc 3d": 8, "the rest": 30}, "states_at_the_fermi_level_per_eV_per_atom_of_its_element": {"Sc 3d": 0.15, "Zr 4d": 0.19, "Ru 4d": 0.17}}, "ground_state": {"method": "r²SCAN", "program": "our DFT code", "energy_above_hull_meV_per_atom": 1, "magnetic_order": "none"}, "notes_on_the_results": {"notes": ["Within 1.5 eV of the Fermi level the density of states, per eV and atom and averaged over about 0.1 eV, is highest (1.80) at the lower end of that range. Within 1.5 eV of the Fermi level it is lowest (0.21) at +0.50 eV."]}, "run_times": {"this_property": ["Our DFT code, r²SCAN single point with density of states (8 atoms, 352 k-points, 1,960-point k-mesh for the density of states): 17 s on 16 vCPUs (AMD EPYC)."]}}